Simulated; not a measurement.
{"series": "Crystals in P-3m1 with 2 Al, 1 Sr and 2 X in the primitive cell: Hall coefficients", "what_changes": "the element X, and at times its site or the structure's type", "about": "These values are gathered from the members' own records, and the series may have further members that aren't given here. A pair of members is compared in the methods that have both. The methods disagree on it if two put it in opposite orders, each by more than any stated margin, and it's otherwise too close to tell if one is within that margin. Signs are counted likewise. A percentage is null where the mean size is within the margin. Agreement between methods doesn't show that they're right.", "quantities": [{"quantity": "the mean weak-field Hall coefficient at 295 K, for equal mean free paths, in 1e-10 m³/C", "methods_and_checks": ["Plane-wave PAW DFT, on perfect crystals at zero pressure, some of which may really be disordered, or stable only at another pressure or temperature. The main method is r²SCAN. Every method takes the main one's 0 K lattice. The transport is semiclassical, and the scattering isn't calculated: all states are assumed to have equal paths. The mean is a third of the Hall tensor's trace, and is negative for electrons. Our Hall coefficients missed their lab check, which was fixed beforehand for equal paths. In 15 nonmagnetic compounds at room temperature, two of them silicides and none an aluminide, the main method's differed from the measured ones by a median 59%, with one sign wrong, and 5 of 14 elements' signs were wrong too. For equal times the compounds' differed by 57%, with no sign wrong. With the phonons' own scattering they differed by 39%, with no sign wrong, in the 14 that gave a value. Most of the measurements are of films or were read off figures, and three doubtful ones were left out. Other studies of three of our worst misses, which we looked for only afterwards, differ from those used by up to tenfold and lie nearer to ours, so these figures may overstate our errors up to twofold."], "members": [{"member": "SrAl2H2 (P-3m1)", "note": "In LAK and HSE06 its Fermi surface is small, so a slight shift of its bands or slight doping could change these values greatly. The mean Hall coefficient's sign depends on the scattering: r²SCAN's for equal paths is the opposite of that for equal times, and so may be wrong.", "r²SCAN": -50.6, "PBEsol": -29.6, "LAK": -76.3, "HSE06": -108.0, "r²SCAN with spin–orbit coupling": -50.7}, {"member": "SrAl2Si2 (P-3m1)", "note": "In LAK and HSE06 its Fermi surface is small, so a slight shift of its bands or slight doping could change these values greatly. The mean Hall coefficient's sign depends on the scattering: r²SCAN's for equal paths is the opposite of that for equal times, and so may be wrong. In r²SCAN its bands' parts of the mean Hall coefficient for equal paths nearly cancel, so unequal scattering could change even its sign. In r²SCAN its ρλ differs 2.8-fold between directions, so a polycrystal's Hall coefficient can lie far from this mean. In LAK the Hall tensor's terms change sharply with energy, which our row of energies may not resolve, so at 295 K it may be 10% off or more.", "r²SCAN": -34.1, "PBEsol": -5.97, "LAK": -29.7, "HSE06": -87.7, "r²SCAN with spin–orbit coupling": -34.4}, {"member": "SrAl2Ge2 (P-3m1)", "note": "In r²SCAN, HSE06 and r²SCAN with spin–orbit coupling its Fermi surface is small, so a slight shift of its bands or slight doping could change these values greatly. It has a gap, or nearly one, in LAK, so it may be no metal. In HSE06 the program warned that its bands' small overlap may be far off, and that it may really have a gap. The mean Hall coefficient's sign depends on the scattering: r²SCAN's for equal paths is the opposite of that for equal times, and so may be wrong. In r²SCAN its bands' parts of the mean Hall coefficient for equal paths nearly cancel, so unequal scattering could change even its sign. In r²SCAN its ρλ differs 2.9-fold between directions, so a polycrystal's Hall coefficient can lie far from this mean. There's no value in LAK.", "r²SCAN": -63.4, "PBEsol": -13.2, "HSE06": -68.9, "r²SCAN with spin–orbit coupling": -84.9}], "agreement": {"margin": 0.05, "all methods": {"on_each_member's_sign": {"agree": 3, "disagree": 0}, "on_each_pair's_order": {"agree": 1, "disagree": 2}}, "PBEsol against r²SCAN": {"on_each_member's_sign": {"agree": 3, "disagree": 0}, "on_each_pair's_order": {"agree": 2, "disagree": 1}, "mean_difference": 33.1, "mean_absolute_difference_as_percent_of_the_mean_size": 67.1, "mean_absolute_difference_in_changes_between_members_as_percent_of_their_mean_size": 99.7}, "HSE06 against r²SCAN": {"on_each_member's_sign": {"agree": 3, "disagree": 0}, "on_each_pair's_order": {"agree": 1, "disagree": 2}, "mean_difference": -38.8, "mean_absolute_difference_as_percent_of_the_mean_size": 78.7, "mean_absolute_difference_in_changes_between_members_as_percent_of_their_mean_size": 177.1}, "r²SCAN with spin–orbit coupling against r²SCAN": {"on_each_member's_sign": {"agree": 3, "disagree": 0}, "on_each_pair's_order": {"agree": 3, "disagree": 0}, "mean_difference": -7.3, "mean_absolute_difference_as_percent_of_the_mean_size": 14.8, "mean_absolute_difference_in_changes_between_members_as_percent_of_their_mean_size": 73.0}, "LAK against r²SCAN": {"on_each_member's_sign": {"agree": 2, "disagree": 0}, "on_each_pair's_order": {"agree": 1, "disagree": 0}, "mean_difference": -10.6, "mean_absolute_difference_as_percent_of_the_mean_size": 35.5, "mean_absolute_difference_in_changes_between_members_as_percent_of_their_mean_size": 182.4}}}, {"quantity": "the mean weak-field Hall coefficient at 295 K, for equal relaxation times, in 1e-10 m³/C", "methods_and_checks": ["Plane-wave PAW DFT, on perfect crystals at zero pressure, some of which may really be disordered, or stable only at another pressure or temperature. The main method is r²SCAN. Every method takes the main one's 0 K lattice. The transport is semiclassical, and the scattering isn't calculated: all states are assumed to have equal times. The mean is a third of the Hall tensor's trace, and is negative for electrons. Our Hall coefficients missed their lab check, which was fixed beforehand for equal paths. In 15 nonmagnetic compounds at room temperature, two of them silicides and none an aluminide, the main method's differed from the measured ones by a median 59%, with one sign wrong, and 5 of 14 elements' signs were wrong too. For equal times the compounds' differed by 57%, with no sign wrong. With the phonons' own scattering they differed by 39%, with no sign wrong, in the 14 that gave a value. Most of the measurements are of films or were read off figures, and three doubtful ones were left out. Other studies of three of our worst misses, which we looked for only afterwards, differ from those used by up to tenfold and lie nearer to ours, so these figures may overstate our errors up to twofold."], "members": [{"member": "SrAl2H2 (P-3m1)", "note": "In LAK and HSE06 its Fermi surface is small, so a slight shift of its bands or slight doping could change these values greatly. The mean Hall coefficient's sign depends on the scattering: r²SCAN's for equal paths is the opposite of that for equal times, and so may be wrong.", "r²SCAN": 4.74, "PBEsol": -8.99, "LAK": 26.4, "HSE06": 56.8, "r²SCAN with spin–orbit coupling": 4.3}, {"member": "SrAl2Si2 (P-3m1)", "note": "In LAK and HSE06 its Fermi surface is small, so a slight shift of its bands or slight doping could change these values greatly. The mean Hall coefficient's sign depends on the scattering: r²SCAN's for equal paths is the opposite of that for equal times, and so may be wrong. In r²SCAN its bands' parts of the mean Hall coefficient for equal paths nearly cancel, so unequal scattering could change even its sign. In r²SCAN its ρλ differs 2.8-fold between directions, so a polycrystal's Hall coefficient can lie far from this mean. In LAK the Hall tensor's terms change sharply with energy, which our row of energies may not resolve, so at 295 K it may be 10% off or more.", "r²SCAN": 0.255, "PBEsol": -9.17, "LAK": 327.0, "HSE06": 70.4, "r²SCAN with spin–orbit coupling": -2.69}, {"member": "SrAl2Ge2 (P-3m1)", "note": "In r²SCAN, HSE06 and r²SCAN with spin–orbit coupling its Fermi surface is small, so a slight shift of its bands or slight doping could change these values greatly. It has a gap, or nearly one, in LAK, so it may be no metal. In HSE06 the program warned that its bands' small overlap may be far off, and that it may really have a gap. The mean Hall coefficient's sign depends on the scattering: r²SCAN's for equal paths is the opposite of that for equal times, and so may be wrong. In r²SCAN its bands' parts of the mean Hall coefficient for equal paths nearly cancel, so unequal scattering could change even its sign. In r²SCAN its ρλ differs 2.9-fold between directions, so a polycrystal's Hall coefficient can lie far from this mean. There's no value in LAK.", "r²SCAN": 66.0, "PBEsol": -4.97, "HSE06": 288.0, "r²SCAN with spin–orbit coupling": -17.1}], "agreement": {"margin": 0.05, "all methods": {"on_each_member's_sign": {"agree": 0, "disagree": 3}, "on_each_pair's_order": {"agree": 0, "disagree": 3}}, "PBEsol against r²SCAN": {"on_each_member's_sign": {"agree": 0, "disagree": 3}, "on_each_pair's_order": {"agree": 3, "disagree": 0}, "mean_difference": -31.4, "mean_absolute_difference_as_percent_of_the_mean_size": 132.6, "mean_absolute_difference_in_changes_between_members_as_percent_of_their_mean_size": 93.6}, "HSE06 against r²SCAN": {"on_each_member's_sign": {"agree": 3, "disagree": 0}, "on_each_pair's_order": {"agree": 2, "disagree": 1}, "mean_difference": 115.0, "mean_absolute_difference_as_percent_of_the_mean_size": 484.8, "mean_absolute_difference_in_changes_between_members_as_percent_of_their_mean_size": 258.5}, "r²SCAN with spin–orbit coupling against r²SCAN": {"on_each_member's_sign": {"agree": 1, "disagree": 2}, "on_each_pair's_order": {"agree": 1, "disagree": 2}, "mean_difference": -28.8, "mean_absolute_difference_as_percent_of_the_mean_size": 121.8, "mean_absolute_difference_in_changes_between_members_as_percent_of_their_mean_size": 125.7}, "LAK against r²SCAN": {"on_each_member's_sign": {"agree": 2, "disagree": 0}, "on_each_pair's_order": {"agree": 0, "disagree": 1}, "mean_difference": 174.0, "mean_absolute_difference_as_percent_of_the_mean_size": 6975.1, "mean_absolute_difference_in_changes_between_members_as_percent_of_their_mean_size": 6802.3}}}, {"quantity": "the transverse magnetoresistance at 295 K, in 10 T and for a path of 10 nm, in %", "methods_and_checks": ["Plane-wave PAW DFT, on perfect crystals at zero pressure, some of which may really be disordered, or stable only at another pressure or temperature. The main method is r²SCAN. Every method takes the main one's 0 K lattice. The transport is semiclassical, and the scattering isn't calculated: all states are assumed to have equal paths. It's a mean over three axes at right angles, and has no lab check."], "members": [{"member": "SrAl2H2 (P-3m1)", "note": "In LAK and HSE06 its Fermi surface is small, so a slight shift of its bands or slight doping could change these values greatly.", "r²SCAN": 2.4, "PBEsol": 1.8, "LAK": 3.2, "HSE06": 3.9, "r²SCAN with spin–orbit coupling": 2.4}, {"member": "SrAl2Si2 (P-3m1)", "note": "In LAK and HSE06 its Fermi surface is small, so a slight shift of its bands or slight doping could change these values greatly.", "r²SCAN": 3.4, "PBEsol": 2.4, "LAK": 8.5, "HSE06": 6.2, "r²SCAN with spin–orbit coupling": 3.3}, {"member": "SrAl2Ge2 (P-3m1)", "note": "In r²SCAN, HSE06 and r²SCAN with spin–orbit coupling its Fermi surface is small, so a slight shift of its bands or slight doping could change these values greatly. It has a gap, or nearly one, in LAK, so it may be no metal. In HSE06 the program warned that its bands' small overlap may be far off, and that it may really have a gap. There's no value in LAK.", "r²SCAN": 5.3, "PBEsol": 2.6, "HSE06": 8.3, "r²SCAN with spin–orbit coupling": 4.3}], "agreement": {"margin": 0.01, "all methods": {"on_each_member's_sign": {"agree": 3, "disagree": 0}, "on_each_pair's_order": {"agree": 3, "disagree": 0}}, "PBEsol against r²SCAN": {"on_each_member's_sign": {"agree": 3, "disagree": 0}, "on_each_pair's_order": {"agree": 3, "disagree": 0}, "mean_difference": -1.43, "mean_absolute_difference_as_percent_of_the_mean_size": 38.7, "mean_absolute_difference_in_changes_between_members_as_percent_of_their_mean_size": 72.4}, "HSE06 against r²SCAN": {"on_each_member's_sign": {"agree": 3, "disagree": 0}, "on_each_pair's_order": {"agree": 3, "disagree": 0}, "mean_difference": 2.43, "mean_absolute_difference_as_percent_of_the_mean_size": 65.8, "mean_absolute_difference_in_changes_between_members_as_percent_of_their_mean_size": 51.7}, "r²SCAN with spin–orbit coupling against r²SCAN": {"on_each_member's_sign": {"agree": 3, "disagree": 0}, "on_each_pair's_order": {"agree": 3, "disagree": 0}, "mean_difference": -0.367, "mean_absolute_difference_as_percent_of_the_mean_size": 9.9, "mean_absolute_difference_in_changes_between_members_as_percent_of_their_mean_size": 34.5}, "LAK against r²SCAN": {"on_each_member's_sign": {"agree": 2, "disagree": 0}, "on_each_pair's_order": {"agree": 1, "disagree": 0}, "mean_difference": 2.95, "mean_absolute_difference_as_percent_of_the_mean_size": 101.7, "mean_absolute_difference_in_changes_between_members_as_percent_of_their_mean_size": 430.0}}}]}